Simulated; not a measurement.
{"formula": "PdAu8Sn2", "space_group": "Immm", "property": "Bader charges", "method": {"name": "r²SCAN, with Bader's analysis of the density", "program": "our DFT code", "known_error": "In our tests on over 100 crystals, our DFT code's and VASP's mean charges of an element differed by 0.01 e in the median, and by about 0.3 e at most, in perchlorates, where our DFT code's match a calculation with all the electrons."}, "notes": ["A Bader charge is not an oxidation state: in a salt it's usually smaller, and in an alloy it also counts how the atoms share the space.", "Our own script averages the atoms' charges, and gives any maximum of the density on a bond between two like atoms of a non-metal or metalloid to those atoms.", "Electrons between the atoms, as in an electride, count as an atom's unless the density has a maximum there.", "The values leave out spin–orbit coupling."], "values": {"mean_charges_e": {"Pd": 0.06, "Au": -0.22, "Sn": 0.86}, "mean_basin_volumes_Å3": {"Pd": 15.6, "Au": 19.5, "Sn": 19.1}}, "structure": {"cell": {"a": 4.154, "b": 8.473, "c": 11.908}, "sites": [["Pd", "2a", 0, 0, 0], ["Au", "4h", 0, 0.2601, 0.5], ["Au", "4j", 0.5, 0, 0.1741], ["Au", "8l", 0, 0.2501, 0.1597], ["Sn", "4i", 0, 0, 0.3478]], "relaxed_in": "r²SCAN", "starting_structure": "a calculated one from the Alexandria database"}, "ground_state": {"method": "r²SCAN", "program": "our DFT code", "energy_above_hull_meV_per_atom": 76, "magnetic_order": "none"}, "run_times": {"this_property": ["Our DFT code, r²SCAN single point with Bader charges (11 atoms, 432 k-points): 48 s on 4 vCPUs (Intel Xeon)."]}}